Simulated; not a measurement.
{"material": "amorphous Fe₆₉Si₁₅B₁₁W₅", "nominal_atomic_percent": {"B": 11.0, "Fe": 69.0, "Si": 15.0, "W": 5.0}, "how_its_cells_were_made": "The learned potential PET-OMat-S 1.0 cooled 4 melts of about 100 atoms (starting temperature 2500 to 2700 K) at 69 to 74 K/ps, with its pressure corrected to DFT's, to 45% of their starting temperature, and then to 300 K in a few ps. VASP, in r²SCAN at one k-point, with collinear spin from a ferromagnetic start, then relaxed each glass's atoms and volume at 0 K. So fast a quench leaves more disorder than a real glass has, and the composition may really crystallise or unmix.", "cell": "Number 1 of 4. One cell's values scatter about the glass's.", "atoms_in_the_cell": {"B": 10, "Fe": 67, "Si": 15, "W": 5}, "structure": {"method": "A learned potential's quench, relaxed in r²SCAN by VASP.", "cubic_cell_side_angstrom": 10.337, "positions_angstrom": {"B": [[6.84, 1.71, 3.2], [7.14, 4.65, 9.99], [0.9, 8.21, 4.66], [2.94, 7.36, 7.49], [4.94, 0.87, 6.38], [3.8, 2.37, 3.35], [10.08, 1.9, 8.44], [7.18, 3.4, 0.8], [4.79, 5.04, 6.66], [8.28, 6.56, 3.74]], "Fe": [[6.78, 10.03, 3.75], [0.95, 6.0, 1.4], [9.07, 8.9, 9.48], [9.99, 8.69, 6.32], [6.82, 7.66, 2.79], [0.13, 3.79, 9.32], [6.49, 5.95, 4.63], [4.94, 10.28, 0.24], [8.99, 4.62, 0.65], [9.0, 6.07, 6.1], [2.43, 10.02, 0.66], [0.93, 7.53, 8.1], [3.96, 6.59, 5.73], [2.72, 6.51, 9.82], [5.06, 7.73, 0.47], [8.22, 5.12, 8.24], [2.99, 8.22, 4.17], [1.05, 10.32, 4.45], [6.25, 8.67, 8.81], [6.61, 9.89, 6.24], [2.45, 2.04, 5.03], [0.37, 1.04, 6.46], [7.24, 6.74, 9.97], [4.66, 6.45, 3.06], [1.13, 1.77, 10.15], [8.63, 4.54, 4.42], [3.28, 3.8, 9.69], [1.58, 2.9, 7.57], [2.88, 0.63, 6.91], [6.36, 6.75, 6.88], [6.63, 1.94, 7.31], [5.41, 2.4, 9.85], [1.21, 8.56, 2.56], [2.08, 3.52, 3.22], [4.44, 4.27, 4.24], [5.81, 4.48, 8.4], [8.33, 3.05, 2.48], [5.38, 1.96, 4.72], [0.82, 1.41, 2.27], [8.67, 0.55, 7.68], [4.47, 8.78, 6.78], [5.0, 0.35, 8.26], [3.28, 4.98, 1.55], [9.17, 1.3, 0.1], [9.09, 7.05, 1.49], [1.03, 8.11, 0.1], [3.2, 2.09, 1.27], [8.85, 0.82, 2.84], [5.17, 3.45, 1.96], [9.86, 6.37, 9.54], [4.68, 6.71, 8.47], [7.95, 2.85, 9.16], [7.8, 8.02, 5.33], [7.01, 5.35, 1.98], [3.28, 8.97, 8.93], [0.56, 4.38, 5.15], [6.71, 4.11, 6.23], [10.28, 6.53, 3.94], [2.79, 5.25, 7.83], [1.48, 6.6, 5.93], [6.97, 1.44, 1.21], [4.11, 10.23, 4.79], [7.84, 2.01, 5.03], [2.25, 5.96, 3.66], [5.02, 0.94, 2.43], [4.73, 8.95, 2.51], [2.02, 8.92, 6.4]], "Si": [[10.2, 4.5, 2.78], [7.07, 0.51, 9.35], [0.38, 5.17, 7.5], [3.17, 1.37, 9.2], [6.61, 3.75, 3.86], [2.81, 0.23, 2.93], [8.35, 7.58, 7.82], [2.95, 7.45, 1.65], [10.11, 9.79, 1.12], [2.73, 4.42, 5.69], [5.46, 8.18, 4.71], [10.18, 2.31, 4.32], [8.81, 0.0, 5.23], [1.36, 3.69, 0.99], [5.15, 5.32, 0.16]], "W": [[9.22, 8.73, 3.39], [9.2, 3.23, 6.82], [0.87, 10.2, 8.67], [4.22, 2.88, 7.2], [7.45, 9.33, 1.12]]}}, "density": {"method": "The volume that VASP's r²SCAN gave after the learned potential's quench.", "known_error": "Against 31 measured amorphous metals it was 3% high on average, and its root-mean-square error in a change was 9%.", "g_per_cm3": 7.8}}